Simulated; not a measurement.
{"material": "amorphous SiO₂/largely crystalline HfO₂ with an oxide layer of 50% B and 50% Ca, at 10.9×10¹⁴ cations/cm²", "family": "thinner and thicker dipole layers between amorphous silica and largely crystalline hafnia", "design": {"dopant": "B", "codopant": "Ca", "share": 50, "cations": 12}, "added_cations_1e14_per_cm2": {"B": 5.44, "Ca": 5.44}, "method": "Learned potentials made this structure. NEP89 quenched the two films, and PET-MAD relaxed them, and then, with every mass set to 25 u, melted the middle of the stack at 5000 K, held it at 3200 K for 4.5 ps, cooled it to 1400 K in 9 ps and then to 100 K, and relaxed it. r²SCAN at 500 eV (PAW, Γ point, dipole correction) then relaxed it for up to 12 steps, towards 0.12 eV/Å. Atoms tagged 0 stayed where the potentials put them, and those tagged 2 moved as one body. The undoped stacks' and crystalline oxides' values were calculated beforehand in the DFT code, with the same PAW files. A threshold shift is the vacuum step of a blank, which is the same stack with a layer of HfO₂, less this stack's. The blank's layer has as many cations as this one. What HSE06 adds to the blank is taken from a blank with eight. No cell was tested for whether bonds still join the silica to the hafnia.", "check_against_measurements": "At this dose the method failed its check. With La, Al and Y, mean shifts from the blank were 0.37 V off, where predicting no shift gives 0.29, though the three came out in the measured order. From the stack with no layer, which wasn't the check's zero, they were 0.20 V off. The measured values were interpolated or scaled from other doses, and the other elements and quantities are unchecked at this one. No measured shift was compared for B. No measured shift was compared for Ca.", "limits": "There is no silicon channel, gate metal or fixed charge, and the layer was put at the interface by hand. The potentials have no explicit long-range electrostatics. PET-MAD's energies favour large dipoles more than r²SCAN's do, so it probably exaggerates differences between layers. The slab's free faces can set its gap. The melt's height is fixed by an assumed volume for each oxide, which the added thickness mostly repeats.", "note": "This is one small glass. Its step scatters from glass to glass by 0.6 to 1.2 V, depending on the layer, so only the mean of many is a prediction. A state's shares are as the DFT code divides it among the atoms, and another division would give other shares.", "zero_of_the_shifts": "The blank only adds HfO₂ to HfO₂, which should shift nothing, yet its vacuum step lies 0.41 ± 0.05 V from that of the stack with no layer, for an unknown cause. So the zero of these shifts is unsure by about that much, and those from the blank were mostly more negative than the measured ones.", "threshold_shift_of_all_cells_V": {"mean": -0.853, "standard_error": 0.074, "cells": 128, "mean_from_the_stack_with_no_layer": -0.443}, "r2SCAN": {"vacuum_step_hafnia_less_silica_eV": 0.247, "slab_gap_eV": 3.901, "highest_filled_state_shares": {"O": 0.95, "Si": 0.0, "Hf": 0.05, "B": 0.0, "Ca": 0.0}, "lowest_empty_state_shares": {"O": 0.66, "Si": 0.17, "Hf": 0.06, "B": 0.02, "Ca": 0.08}, "threshold_shift_V": -1.295, "largest_force_left_eV_per_angstrom": 0.074, "dopants": {"B": {"effective_coordination_number": 3.31, "oxygen_bond_angstrom": 1.403, "share_of_its_oxygens_on_Si": 0.53, "share_of_its_oxygens_on_Hf": 0.47}, "Ca": {"effective_coordination_number": 4.82, "oxygen_bond_angstrom": 2.35, "share_of_its_oxygens_on_Si": 0.48, "share_of_its_oxygens_on_Hf": 0.59}}, "Si_O_Si_bridges": 38, "oxygens_on_one_Si": 20, "O_O_bonds": 0}, "structure_from_the_learned_potentials": {"cell_angstrom": [10.5, 10.5, 29.0], "elements": "O O Si O O Si O O O O Si Si O Si O O Si Si Si O Si O O O Si Si O O O O Si Si O O O O Si O O O O O Si O Si Si O Si O O O O Si O O O O O O O O Si O Si Si Si O O Si O O O O O Hf O O O O O O Hf Hf Hf Hf O Hf Hf O O O O O O O Hf O Hf O O O O O O Hf O Hf Hf O O Hf O Hf O O O O O Hf Hf Hf O O Hf O O O Hf O O O Hf Hf O O Hf O O O O Hf Hf O O B Ca O Ca O O O B B O O O O B B Ca O O B O O O Ca O Ca Ca O", "tags": "100111001101111001110010100101000110100000010100001100010110011111110101211221212111122111112222212112211222112221221111111122221112212212112222111111111111111111111111111", "positions_angstrom": [[0.903, 5.295, 11.559], [4.109, 6.675, 7.167], [1.584, 4.051, 7.69], [1.19, 0.36, 11.795], [6.274, 4.225, 10.97], [1.253, 3.863, 10.838], [2.352, 7.379, 5.414], [8.678, 5.124, 7.307], [4.811, 3.036, 9.117], [0.011, 2.82, 10.871], [1.629, 8.667, 6.134], [0.869, 5.862, 13.124], [0.829, 10.107, 14.133], [1.126, 8.881, 9.21], [6.603, 10.236, 12.004], [1.655, 8.47, 7.76], [7.398, 9.168, 8.223], [1.107, 0.992, 13.315], [7.001, 0.322, 10.572], [8.059, 3.141, 15.008], [3.836, 0.393, 5.992], [2.869, 3.189, 7.222], [5.585, 3.875, 15.472], [0.127, 3.354, 7.526], [4.121, 4.294, 14.843], [7.943, 5.652, 5.943], [7.91, 9.407, 5.123], [0.744, 10.492, 9.284], [6.96, 10.434, 7.303], [3.102, 1.271, 9.989], [5.672, 6.67, 7.586], [6.789, 10.482, 5.682], [5.194, 10.15, 5.442], [0.326, 7.887, 10.137], [4.071, 5.897, 14.697], [5.534, 3.272, 6.348], [1.969, 0.225, 10.372], [0.074, 8.82, 5.646], [6.182, 8.06, 8.282], [6.534, 6.389, 6.255], [7.602, 4.289, 5.071], [2.514, 9.981, 5.74], [3.943, 3.288, 5.992], [5.682, 0.706, 9.727], [9.007, 8.393, 5.849], [6.893, 9.939, 13.593], [3.984, 0.674, 7.597], [2.973, 6.073, 6.161], [8.116, 2.613, 6.974], [3.692, 1.853, 5.238], [8.614, 3.569, 9.353], [1.668, 4.235, 9.324], [9.042, 3.619, 7.821], [3.614, 4.779, 5.338], [7.008, 1.477, 5.038], [3.992, 5.387, 10.318], [8.846, 6.849, 5.296], [3.979, 3.557, 13.408], [8.359, 3.8, 11.989], [8.65, 8.45, 7.447], [5.913, 5.393, 8.555], [4.417, 1.462, 9.018], [8.153, 1.445, 10.799], [8.897, 2.879, 10.768], [7.034, 4.39, 14.852], [5.189, 4.53, 9.761], [2.535, 9.171, 10.18], [1.133, 3.955, 18.244], [7.038, 2.917, 5.808], [7.772, 9.636, 9.726], [1.665, 5.462, 6.912], [5.779, 8.767, 13.953], [0.441, 5.926, 23.956], [4.761, 9.352, 16.097], [2.373, 4.449, 19.868], [8.081, 7.667, 21.947], [5.361, 0.672, 22.142], [2.322, 6.658, 13.18], [8.125, 2.415, 23.902], [3.46, 9.464, 20.286], [0.436, 2.426, 23.961], [6.056, 8.964, 17.948], [2.814, 7.497, 19.847], [2.912, 8.367, 16.735], [10.02, 3.443, 15.065], [0.434, 9.428, 23.962], [6.833, 4.166, 23.529], [8.473, 5.879, 17.64], [9.506, 9.499, 20.236], [6.892, 7.313, 17.375], [3.551, 8.205, 14.553], [7.385, 5.622, 19.337], [8.081, 4.164, 21.944], [8.125, 9.412, 23.908], [5.36, 4.171, 22.139], [1.583, 7.677, 23.533], [0.11, 0.674, 22.145], [2.85, 0.877, 19.802], [2.831, 7.683, 21.946], [4.112, 2.569, 20.324], [10.165, 5.187, 16.312], [8.081, 0.663, 21.949], [5.36, 7.675, 22.141], [1.378, 6.056, 20.275], [7.514, 3.682, 19.774], [0.108, 7.676, 22.146], [4.245, 2.422, 22.428], [6.832, 7.667, 23.532], [9.18, 0.59, 18.246], [6.461, 1.838, 19.868], [1.581, 0.676, 23.536], [8.13, 5.911, 23.902], [9.496, 2.421, 22.431], [4.245, 7.976, 18.237], [5.684, 2.42, 23.956], [2.876, 9.428, 23.907], [10.213, 9.568, 16.168], [4.406, 1.318, 18.446], [10.498, 2.27, 18.661], [10.34, 9.326, 18.421], [1.694, 5.047, 16.688], [7.656, 5.622, 15.676], [4.052, 5.893, 20.32], [7.88, 0.36, 19.841], [2.832, 4.174, 21.943], [2.882, 5.926, 23.897], [2.879, 2.43, 23.905], [9.498, 5.92, 22.43], [3.018, 3.763, 15.889], [2.048, 6.861, 15.633], [6.833, 0.15, 17.308], [9.494, 9.423, 22.434], [6.83, 0.666, 23.534], [6.664, 9.347, 19.752], [5.688, 5.92, 23.953], [4.248, 5.923, 22.425], [8.792, 3.8, 18.249], [0.11, 4.171, 22.145], [1.637, 8.312, 18.33], [1.199, 0.469, 18.69], [1.586, 4.174, 23.531], [4.244, 9.424, 22.432], [5.683, 9.42, 23.96], [2.831, 0.68, 21.95], [3.026, 6.845, 14.435], [2.633, 6.868, 10.847], [10.41, 1.985, 13.658], [9.111, 7.616, 15.194], [0.945, 4.61, 14.128], [10.186, 6.929, 13.311], [5.628, 3.572, 18.69], [2.961, 2.817, 12.907], [7.062, 4.285, 12.069], [2.559, 1.688, 13.596], [6.659, 0.691, 14.545], [9.135, 2.318, 20.282], [2.915, 5.75, 18.089], [4.776, 8.779, 14.833], [0.858, 9.936, 15.523], [5.223, 1.319, 16.258], [8.364, 9.262, 13.739], [9.523, 7.538, 17.77], [5.152, 2.322, 19.27], [2.051, 10.039, 16.153], [2.396, 3.153, 11.718], [6.69, 4.775, 13.296], [9.878, 8.8, 12.054], [1.516, 2.508, 20.117], [5.258, 5.78, 18.378], [8.523, 0.767, 15.978], [10.447, 2.25, 16.497]]}, "structure_after_r2SCAN": {"cell_angstrom": [10.5, 10.5, 29.0], "elements": "O O Si O O Si O O O O Si Si O Si O O Si Si Si O Si O O O Si Si O O O O Si Si O O O O Si O O O O O Si O Si Si O Si O O O O Si O O O O O O O O Si O Si Si Si O O Si O O O O O Hf O O O O O O Hf Hf Hf Hf O Hf Hf O O O O O O O Hf O Hf O O O O O O Hf O Hf Hf O O Hf O Hf O O O O O Hf Hf Hf O O Hf O O O Hf O O O Hf Hf O O Hf O O O O Hf Hf O O B Ca O Ca O O O B B O O O O B B Ca O O B O O O Ca O Ca Ca O", "tags": "100111001101111001110010100101000110100000010100001100010110011111110101211221212111122111112222212112211222112221221111111122221112212212112222111111111111111111111111111", "positions_angstrom": [[0.858, 5.287, 11.509], [4.109, 6.675, 7.167], [1.584, 4.051, 7.69], [1.135, 0.357, 11.702], [6.272, 4.177, 10.916], [1.238, 3.862, 10.809], [2.352, 7.379, 5.414], [8.678, 5.124, 7.307], [4.79, 3.042, 9.082], [0.003, 2.814, 10.804], [1.629, 8.667, 6.134], [0.818, 5.8, 13.095], [0.695, 10.074, 14.003], [1.105, 8.879, 9.201], [6.564, 10.24, 11.963], [1.655, 8.47, 7.76], [7.398, 9.168, 8.223], [1.019, 0.973, 13.22], [7.0, 0.331, 10.555], [7.976, 3.05, 14.905], [3.836, 0.393, 5.992], [2.869, 3.189, 7.222], [5.528, 3.798, 15.421], [0.127, 3.354, 7.526], [4.069, 4.198, 14.779], [7.943, 5.652, 5.943], [7.91, 9.407, 5.123], [0.757, 10.497, 9.2], [6.96, 10.434, 7.303], [3.106, 1.268, 9.97], [5.672, 6.67, 7.586], [6.789, 10.482, 5.682], [5.194, 10.15, 5.442], [0.295, 7.902, 10.13], [4.027, 5.798, 14.618], [5.534, 3.272, 6.348], [1.953, 0.231, 10.313], [0.074, 8.82, 5.646], [6.182, 8.06, 8.282], [6.534, 6.389, 6.255], [7.602, 4.289, 5.071], [2.514, 9.981, 5.74], [3.943, 3.288, 5.992], [5.69, 0.724, 9.7], [9.007, 8.393, 5.849], [6.837, 9.89, 13.543], [3.984, 0.674, 7.597], [2.973, 6.073, 6.161], [8.116, 2.613, 6.974], [3.692, 1.853, 5.238], [8.592, 3.579, 9.34], [1.684, 4.242, 9.306], [9.042, 3.619, 7.821], [3.614, 4.779, 5.338], [7.008, 1.477, 5.038], [3.989, 5.39, 10.297], [8.846, 6.849, 5.296], [3.975, 3.447, 13.349], [8.352, 3.816, 11.962], [8.65, 8.45, 7.447], [5.913, 5.393, 8.555], [4.419, 1.468, 9.009], [8.146, 1.453, 10.784], [8.892, 2.883, 10.751], [6.963, 4.303, 14.783], [5.177, 4.52, 9.746], [2.517, 9.173, 10.16], [1.021, 3.817, 18.125], [7.038, 2.917, 5.808], [7.775, 9.646, 9.712], [1.665, 5.462, 6.912], [5.71, 8.724, 13.855], [0.378, 5.75, 23.807], [4.696, 9.337, 15.998], [2.297, 4.273, 19.749], [8.018, 7.492, 21.798], [5.298, 0.496, 21.993], [2.268, 6.594, 13.138], [8.063, 2.24, 23.752], [3.395, 9.284, 20.11], [0.373, 2.25, 23.812], [5.958, 8.839, 17.87], [2.747, 7.309, 19.702], [2.839, 8.326, 16.622], [9.931, 3.364, 14.978], [0.371, 9.253, 23.813], [6.771, 3.991, 23.38], [8.407, 5.74, 17.556], [9.425, 9.334, 20.085], [6.843, 7.219, 17.288], [3.518, 8.112, 14.486], [7.293, 5.445, 19.214], [8.019, 3.989, 21.794], [8.063, 9.236, 23.758], [5.298, 3.996, 21.99], [1.52, 7.502, 23.384], [0.048, 0.498, 21.996], [2.79, 0.696, 19.676], [2.768, 7.507, 21.797], [4.044, 2.42, 20.16], [10.086, 5.072, 16.202], [8.018, 0.488, 21.8], [5.298, 7.499, 21.992], [1.301, 5.888, 20.127], [7.447, 3.509, 19.638], [0.046, 7.501, 21.997], [4.183, 2.247, 22.279], [6.769, 7.492, 23.383], [9.145, 0.44, 18.106], [6.387, 1.682, 19.767], [1.518, 0.501, 23.387], [8.068, 5.736, 23.753], [9.434, 2.245, 22.281], [4.168, 7.789, 18.06], [5.622, 2.244, 23.807], [2.814, 9.252, 23.757], [10.147, 9.433, 16.044], [4.363, 1.09, 18.34], [10.446, 2.102, 18.538], [10.282, 9.18, 18.3], [1.625, 4.916, 16.606], [7.585, 5.538, 15.588], [3.988, 5.722, 20.171], [7.803, 0.195, 19.69], [2.769, 3.999, 21.794], [2.819, 5.751, 23.748], [2.816, 2.254, 23.756], [9.436, 5.745, 22.281], [2.955, 3.647, 15.793], [2.025, 6.758, 15.576], [6.813, 0.015, 17.286], [9.432, 9.248, 22.284], [6.767, 0.491, 23.384], [6.559, 9.197, 19.671], [5.625, 5.745, 23.804], [4.186, 5.748, 22.275], [8.701, 3.64, 18.097], [0.048, 3.996, 21.996], [1.57, 8.145, 18.182], [1.156, 0.29, 18.553], [1.523, 3.998, 23.382], [4.181, 9.248, 22.282], [5.621, 9.244, 23.81], [2.769, 0.505, 21.8], [2.983, 6.755, 14.396], [2.644, 6.88, 10.869], [10.313, 1.966, 13.492], [8.993, 7.522, 15.168], [0.907, 4.519, 14.055], [10.135, 6.858, 13.301], [5.57, 3.354, 18.486], [2.92, 2.76, 12.854], [7.037, 4.255, 12.028], [2.475, 1.641, 13.522], [6.599, 0.624, 14.51], [9.071, 2.153, 20.125], [2.868, 5.532, 17.996], [4.72, 8.735, 14.754], [0.765, 9.861, 15.395], [5.222, 1.277, 16.253], [8.295, 9.2, 13.69], [9.475, 7.388, 17.646], [5.092, 2.142, 19.142], [1.965, 9.983, 15.991], [2.38, 3.148, 11.669], [6.614, 4.717, 13.237], [9.886, 8.761, 12.111], [1.448, 2.326, 19.973], [5.187, 5.594, 18.217], [8.472, 0.646, 15.9], [10.38, 2.109, 16.336]]}, "run_times": ["melt and quench of 2 cells with the learned potential PET-MAD, 64 runs (171 atoms): 2,069 to 6,524 s each on 4 vCPUs (AMD EPYC, Intel Xeon).", "r²SCAN relaxation, 128 runs (171 atoms): 123 to 849 s each on 16 vCPUs (AMD EPYC, Intel Xeon).", "HSE06 single point, 4 runs (171 atoms): 473 to 707 s each on 16 vCPUs (AMD EPYC)."]}